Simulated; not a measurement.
{"formula": "Gd6WO12", "space_group": "R-3", "property": "vacancy", "of": {"defect": "W vacancy", "charge": 0}, "method": {"name": "r²SCAN supercell, relaxed in a fixed cell", "program": "dft", "known_error": "In 25 pure metals the vacancy's energy was 0.3 eV from the measured one on average and up to 1.1 eV off, and five vacancies other than O's in compounds with a gap were 0.2 to 1.1 eV too low; no alloy or metallic compound was checked, and of magnetic compounds only two oxides, whose O vacancies were 0.3 and 0.9 eV too high."}, "notes": ["It is in an antiferromagnetic supercell of 114 atoms that repeats every 11.9 Å.", "In the compound the chemical potential of W is at most its element's, and wherever it is lower, the vacancy costs less by as much.", "Only the neutral defect was calculated, though in a crystal with a gap a charged one may cost less.", "The values leave out spin–orbit coupling.", "The remaining notes are on the crystal's structure and ground state.", "In a wide-gap oxide of Ti, V, Nb, Ta, Mo or W, the gap in r²SCAN is typically 0 to 15% below the measured edge of absorption, by our tests.", "With spin–orbit coupling a gap in r²SCAN is usually too narrow, so it needn't be nearer the real one than the gap without.", "r²SCAN can choose the wrong magnetic order, or give one to a crystal that really has none."], "caution": "Some of these results are doubtful; see the notes after them.", "values": {"formation_energy_with_its_atom_put_in_its_element_eV": 15.73, "the_same_with_no_atom_moved_eV": 19.52, "element_as": "bcc W (space group Im-3m)", "change_of_net_moment_muB": 0.0}, "structure": {"cell": {"a": 9.896, "c": 9.472}, "sites": [["Gd", "18f", 0.044, 0.2558, 0.6448], ["W", "3a", 0, 0, 0], ["O", "18f", 0.0339, 0.2242, 0.4013], ["O", "18f", 0.0386, 0.1808, 0.8893]], "relaxed_in": "r²SCAN", "starting_structure": "a calculated one from the Materials Project"}, "ground_state": {"method": "r²SCAN", "program": "dft", "energy_above_hull_meV_per_atom": 0, "magnetic_order": "antiferromagnetic"}, "notes_on_the_results": {"notes": ["Relaxing moves the nearest atoms: 6 O by between 0.51 Å inwards and 0.52 Å outwards. That counts only the distance from the site, and the whole move is up to 1.06 Å. The distances that shorten by 0.4 Å or more, to under 3.6 Å, are 2 Gd–O from 2.70 to 2.29 Å, 2 O–O from 2.66 to 1.34 Å, 2 Gd–O from 4.12 to 3.32 Å, 1 O–O from 3.88 to 2.85 Å and 2 O–O from 3.74 to 3.30 Å.", "The crystal's gap in r²SCAN is 3.26 eV, and the vacancy leaves 2.0 electrons in it, about 0.4 eV above the valence band, and 2.0 empty states in it, about 1.5 eV above the valence band. Further filled levels lie up to about 0.2 eV above the valence band.", "Many real oxides, nitrides and halides trap a hole on one or two anions beside a cation's vacancy, and a functional without exact exchange tends to spread it. So such a vacancy's empty levels may lie much deeper in the gap, and nothing here shows that it is a shallow acceptor.", "A learned potential (PET-OMat) gave DFT its first guess. It also pushed the atoms around this vacancy to look for other minima, and the lowest that it reached in that way led DFT to a higher form. Six further starting structures for DFT had a new bond or two between the vacancy's anions, or one anion moved into the empty site. One of the first kind gave the lowest form. Also relaxed: the same site from a starting structure with bonded anions, 0.08 eV higher (its largest move is O's 2.07 Å and its shortest new contact is O–O at 1.38 Å); the same site from a starting structure with an anion in the empty site, 0.14 eV higher (its largest move is O's 2.08 Å and its shortest new contact is O–O at 1.38 Å); the same site from a starting structure with bonded anions, 0.21 eV higher (its largest move is O's 1.17 Å, its shortest new contact is O–O at 1.35 Å and its highest filled level lies about 0.5 eV above the valence band); the same site from a pushed guess, 0.62 eV higher; the same site from a starting structure with bonded anions, 0.78 eV higher; the same site from a starting structure with bonded anions, 1.32 eV higher; the same site from the undistorted crystal, 1.74 eV higher."]}, "run_times": {"this_property": ["The learned potential PET-OMat, relaxations of a supercell with a vacancy (113 atoms, 1 defect position): 79 s on 16 vCPUs (AMD EPYC).", "r²SCAN relaxation in a fixed cell, 9 runs (4 k-points, spin-polarised): from 2.0 min (114 atoms, 6 steps) to 11 min (113 atoms, 30 steps) on 16 vCPUs (AMD EPYC), summing to 44 min.", "r²SCAN single point, 2 runs (19 atoms, spin-polarised): 35 s (24 k-points) and 80 s (72 k-points) on 4 vCPUs (AMD EPYC).", "r²SCAN single point, 5 runs (113 atoms, spin-polarised): from 97 s (4 k-points) to 4.5 min (12 k-points) on 16 vCPUs (AMD EPYC), summing to 14 min.", "Together these used 16 vCPU-hours.", "Its runs, timed or not, include those on the perfect crystal, but not any shared ones behind its element's energy."]}}